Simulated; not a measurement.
{"material": "amorphous Al₅₀Y₂₈Sc₁₃La₉ oxide", "nominal_atomic_percent": {"Al": 20.0, "La": 3.6, "O": 60.0, "Sc": 5.2, "Y": 11.2}, "how_its_cells_were_made": "The learned potential PET-MAD-S 1.6 cooled 6 melts of about 100 atoms (starting temperature 3300 to 3900 K) at 73 to 85 K/ps, with its pressure corrected to DFT's, to 45% of their starting temperature, and then to 300 K in a few ps. VASP, in r²SCAN+rVV10 without spin, then relaxed each glass's atoms and volume at 0 K. Springs kept the hot anions from pairing. So fast a quench leaves more disorder than a real glass has, and the composition may really crystallise or unmix.", "cell": "Number 3 of 6. One cell's values scatter about the glass's.", "atoms_in_the_cell": {"Al": 20, "La": 4, "O": 60, "Sc": 5, "Y": 11}, "structure": {"method": "A learned potential's quench, last relaxed in r²SCAN+rVV10 by our DFT code.", "cubic_cell_side_angstrom": 10.811, "positions_angstrom": {"Al": [[8.11, 8.68, 1.48], [10.8, 7.52, 2.24], [5.6, 10.33, 2.68], [5.15, 9.86, 8.5], [4.59, 0.33, 0.11], [7.21, 1.93, 1.38], [3.54, 3.53, 4.58], [9.03, 5.69, 5.04], [8.47, 3.28, 6.98], [6.17, 4.55, 5.44], [10.0, 0.63, 5.75], [3.14, 2.84, 9.55], [2.29, 0.68, 5.32], [3.06, 8.85, 6.8], [5.31, 4.26, 2.3], [7.47, 1.75, 4.54], [5.94, 10.0, 5.39], [10.73, 10.02, 0.72], [3.44, 6.26, 1.87], [1.91, 5.54, 10.34]], "La": [[7.97, 0.25, 9.21], [1.14, 0.11, 8.22], [1.27, 3.6, 6.83], [10.16, 3.05, 10.13]], "O": [[10.06, 3.5, 1.61], [10.0, 3.84, 7.66], [8.04, 2.22, 2.92], [1.74, 3.92, 9.69], [6.07, 6.11, 9.05], [5.4, 0.72, 9.31], [6.49, 8.87, 2.17], [4.84, 9.31, 4.16], [9.99, 1.2, 8.77], [6.46, 3.52, 1.22], [7.17, 2.83, 8.08], [7.68, 7.17, 0.64], [7.93, 4.72, 6.06], [2.99, 10.56, 6.62], [3.4, 1.73, 0.08], [8.55, 4.77, 10.39], [5.84, 6.27, 6.07], [2.01, 5.91, 6.99], [3.76, 6.58, 3.58], [0.99, 6.8, 3.43], [7.14, 8.72, 5.58], [1.96, 8.6, 8.14], [4.51, 3.75, 8.9], [8.98, 9.78, 0.38], [4.38, 4.26, 6.0], [0.99, 8.77, 1.51], [6.29, 2.74, 5.37], [0.77, 1.34, 6.0], [3.49, 7.87, 1.21], [1.05, 2.6, 3.2], [4.99, 5.66, 1.28], [8.11, 6.68, 3.9], [3.28, 6.52, 9.77], [8.11, 1.96, 10.73], [9.03, 7.34, 8.52], [6.11, 0.6, 1.25], [2.03, 0.02, 3.75], [10.06, 9.89, 6.61], [8.71, 1.85, 5.89], [9.61, 0.19, 4.1], [2.0, 4.41, 4.61], [6.21, 4.89, 3.66], [2.67, 2.03, 8.07], [3.97, 10.55, 1.86], [5.78, 10.76, 6.94], [10.01, 6.91, 5.81], [9.8, 4.57, 3.97], [2.37, 8.29, 5.33], [6.52, 0.31, 4.11], [9.45, 8.57, 2.63], [4.61, 8.36, 7.47], [4.04, 9.57, 10.01], [10.12, 6.14, 1.45], [3.43, 1.97, 5.3], [3.99, 3.29, 2.88], [0.76, 9.7, 10.05], [2.1, 5.28, 1.29], [0.35, 0.83, 1.26], [0.59, 6.6, 9.85], [6.57, 8.98, 9.16]], "Sc": [[2.19, 6.38, 4.94], [0.65, 4.56, 2.8], [9.29, 6.57, 10.33], [2.29, 8.4, 10.31], [10.17, 1.74, 2.75]], "Y": [[7.08, 7.47, 7.58], [8.41, 4.93, 2.16], [5.98, 7.23, 4.05], [5.48, 7.52, 10.74], [2.5, 1.48, 2.14], [9.21, 8.77, 4.79], [2.79, 8.92, 3.14], [0.24, 7.32, 7.69], [4.2, 5.83, 7.79], [6.58, 4.02, 9.79], [4.95, 2.06, 7.17]]}}, "density": {"method": "The volume that VASP's r²SCAN+rVV10 gave after the learned potential's quench.", "known_error": "It was 4% from the measured density (root mean square) in 45 oxide glasses and dense films.", "g_per_cm3": 4.28}, "thermal_conductivity": {"method": "Calculated by the harmonic theory of Allen and Feldman, in r²SCAN+rVV10 without spin, by our plane-wave PAW DFT code. That relaxed the cell's atoms again at its volume, to 0.003 eV/Å, and found its force constants by perturbation theory, at 500 eV and Γ. They were interpolated to 4×4×4 wavevectors, with the long-ranged forces of the Born charges. A mode's diffusivity sums its couplings to the others by the heat flux, and we gave that sum's delta function a Gaussian's standard deviation of 1.2 meV, which is four spacings of the lower half of the modes. The modes have Bose–Einstein statistics, and the structure is frozen at every temperature. Anharmonicity, the long free paths of sound waves, any electrons' heat and a film's interfaces are left out.", "known_error": "It usually reads low, and it failed its check on films. For about 55 bulk oxide glasses at room temperature, it gave a median 0.8 of the measured value, and 0.65 to 1.1 for eight in ten. About a quarter of those were measured as diffusivities, which we multiplied by our own heat capacities. For 19 oxide and nitride films the median was 0.8 too, but that range was 0.5 to 1.6, and it predicted the changes between one laboratory's films no better than assuming none. In–Zn and In–Ga–Zn oxides read 0.45 to 0.75, and no oxide of Hf or Zr could be checked. Other temperatures are nearly unchecked, and the cold values can be much lower still, as Si₃N₄'s was at 100 K.", "cautions": ["Some of these results are doubtful; see the notes after them."], "at_300_k_w_per_m_k": 1.02, "along_x_y_and_z_at_300_k_w_per_m_k": [0.99, 1.03, 1.05], "by_temperature_w_per_m_k": {"100 K": 0.477, "150 K": 0.686, "200 K": 0.838, "250 K": 0.946, "300 K": 1.02, "400 K": 1.12, "500 K": 1.17, "600 K": 1.21}, "notes_on_the_results": {"cautions": ["In this cell, some interpolated modes away from Γ are imaginary, and are left out."]}}, "dielectric_response": {"method": "Perturbation theory in r²SCAN+rVV10 by our DFT code, on a shifted 2×2×2 mesh, with the ions' part from the harmonic modes at Γ. One soft mode can dominate that part in a cell.", "known_error": "These weren't themselves checked against measurements. In 356 oxide cells both constants were a median 2% above those of a method in VASP, whose static constant erred by about 25% against measured oxides. That one was 1.6 to 1.8 times too high for five of nine films with much La or Zr, and only 0.4 to 0.6 of the four highest measured constants, those of Nb₂O₅, SrTa₂O₆, LaLuO₃ and a bismuth borate.", "electronic_dielectric_constant": 3.47, "static_dielectric_constant": 14.7, "mean_born_charges_e": {"Al": 2.71, "La": 4.0, "O": -2.14, "Sc": 3.5, "Y": 3.7}}, "run_times": ["r²SCAN+rVV10 relaxation, perturbation theory with a field and Allen–Feldman sums in our DFT code (100 atoms): 420 s on 16 vCPUs (AMD EPYC)."]}